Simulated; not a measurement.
{"formula": "Nb5Mo", "space_group": "Cmmm", "property": "orbital make-up of the electronic states", "method": {"name": "r²SCAN, with Löwdin's projections of the states", "program": "our DFT code", "known_error": "In our tests on 61 crystals, our DFT code and VASP agreed within 0.05 eV on a centre and 1 point on a share nine times in ten, but another choice of orbitals often changes a share by 10 to 60% of itself, and typically moves a centre by 0.1 eV, or by 0.3 for an early metal's d and 0.7 for a metal's p."}, "notes": ["Our DFT code projects the states on free atoms' orbitals, made orthogonal by Löwdin's method, and our own script averages over energy, so counts and shares are approximate.", "A shell's centre is the mean energy of the middle 80% of its filled states, over all its element's atoms, and its marks are the means around their 10% and 90% points. Its count includes its share of the bonds, so a formally empty shell has one too.", "Energies are from the Fermi level, and states are counted down to −17 eV. A shell may have gaps between its marks, so its centre is a mean and needn't be a level. Weight in a distant band can pull a mark far out, and the centre too.", "Densities of states are of both spins, and are converged to about 5%, except beside narrow peaks and in dips. Those at the Fermi level are averaged over about 0.1 eV, so beside a steep edge they take in its tail.", "The rest of the states lies in shells that aren't named, such as most elements' outer s, or in no orbital, as between the atoms. Most metals' empty p shells aren't projected on, so their neighbours' counts and shares take in part of that weight."], "caution": "The crystal's structure or ground state is in some doubt; see the notes after the results.", "values": {"filled_shells": {"Nb 4d": {"electrons_per_atom": 4.2, "centre_eV": -1.74, "lower_mark_eV": -3.4, "upper_mark_eV": -0.3}, "Mo 4d": {"electrons_per_atom": 5.3, "centre_eV": -1.88, "lower_mark_eV": -3.4, "upper_mark_eV": -0.5}}, "states_at_the_fermi_level_per_eV_per_atom": 1.2, "mean_states_per_eV_per_atom_in_ranges_from_the_fermi_level": {"−1.5 to 0 eV": 1.38, "−0.3 to 0 eV": 1.48, "0 to 0.3 eV": 0.93, "0 to 1.5 eV": 0.59}, "shares_at_the_fermi_level_percent": {"Nb 4d": 76, "Mo 4d": 11, "the rest": 13}, "states_at_the_fermi_level_per_eV_per_atom_of_its_element": {"Nb 4d": 1.09, "Mo 4d": 0.79}}, "structure": {"cell": {"a": 4.602, "b": 14.012, "c": 3.266}, "sites": [["Nb", "2a", 0, 0, 0], ["Nb", "4i", 0, 0.3384, 0], ["Nb", "4j", 0, 0.1678, 0.5], ["Mo", "2c", 0.5, 0, 0.5]], "relaxed_in": "r²SCAN", "starting_structure": "a calculated one from the Alexandria database"}, "ground_state": {"method": "r²SCAN", "program": "our DFT code", "energy_above_hull_meV_per_atom": 13, "magnetic_order": "none"}, "notes_on_the_results": {"notes": ["Within 1.5 eV of the Fermi level the density of states, per eV and atom and averaged over about 0.1 eV, is highest (1.66) at −0.35 eV. It stays above half of that from −2.03 to +0.23 eV, which reaches beyond those 1.5 eV. Within 1.5 eV of the Fermi level it is lowest (0.44) at +0.95 eV.", "The remaining notes are on the crystal's structure and ground state.", "Another structure of this formula, one from Alexandria in space group P4/mmm, lies 6 meV per atom below the crystal."]}, "run_times": {"this_property": ["Our DFT code, r²SCAN single point with density of states (6 atoms, 704 k-points, 4,500-point k-mesh for the density of states): 15 s on 16 vCPUs (AMD EPYC)."]}}